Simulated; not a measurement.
{"formula": "UNpO5", "space_group": "C2/c", "property": "relaxed structure and formation energy", "method": {"name": "r²SCAN+U (U = 1 eV on uranium and 1 eV on Np)", "program": "dft", "known_error": "On 18 oxides and halides of Np and Pu in our tests, each left out of the fit of its elements' energies, it missed measured formation enthalpies by 0.04 eV per atom on average, but, partly against estimated enthalpies, it put some halides 0.05 to 0.27 too low."}, "notes": ["A learned potential took the relaxation's first steps, and DFT finished it. No distortion of lower symmetry was looked for, except any that an order of spins or orbitals brings, so the crystal may be unstable against one.", "The values with spin–orbit coupling rest on a further run, with no atom moved and the spins started along c. All the others leave it out.", "The hull is built from a list of measured and predicted phases of these elements, in the same method. Most of those were relaxed by a learned potential and then loosely by DFT, which in a few left the potential's cell as it was.", "The energies of the metals with a U, and of O₂, F₂ and Cl₂, each have a shift that is fitted to measured formation enthalpies.", "A label such as O1 counts that element's sites, in the structure's order.", "The formation energy is relative to uranium's fitted energy, Np's fitted energy and O₂'s fitted energy.", "Our list of phases has no other structure of this formula, so none was compared.", "The moments on uranium and neptunium are the spins alone, without the orbital moment, which opposes the spin and is usually as large or larger. The real moments on uranium and neptunium, and their order, may be quite different, or they may vanish.", "Uranium and neptunium have no stable isotopes, so this crystal is radioactive.", "Its gap is called direct or indirect in the zone of the magnetic cell, which is twice as large as the crystal's primitive cell and folds its bands.", "The formation energy isn't corrected for spin–orbit coupling.", "In our tests on UO₂, CeO₂ and CeF₃, the gap in r²SCAN+U was about 1 to 3 eV too narrow (against the measured gaps in Chen and Kaltsoyannis, J. Phys. Chem. C 126, 11426, 2022; Lukens et al., Chemical Science, 2023; and Itoh et al., Journal of Luminescence, 2009).", "With spin–orbit coupling a gap in r²SCAN+U is usually too narrow, so it needn't be nearer the real one than the gap without.", "r²SCAN+U can choose the wrong magnetic order, or give one to a crystal that really has none."], "caution": "Some of these results are doubtful; see the notes after them.", "values": {"formation_energy_eV_per_atom": -3.327, "energy_above_hull_meV_per_atom": 42, "band_gap_eV": 1.41, "gap_is_direct": true, "least_direct_gap_eV": 1.41, "density_g_per_cm3": 8.16, "volume_Å3_per_atom": 16.14, "magnetic_order": "antiferromagnetic", "kind_of_order_is_decided_in_this_method": true, "net_moment_μB_per_formula_unit": 0.0, "band_gap_with_spin_orbit_eV": 1.17, "dimensions_of_bonding": 3, "is_polar": false, "nearest_neighbours_Å": {"U–O": 1.91, "Np–O": 2.01}, "neighbours": {"U": "7 O (2 at 1.91 and 5 at 2.34 to 2.58 Å, the nearest two 178° apart) [distorted UO₇ pentagonal bipyramid]", "Np": "6 O (2 at 2.01, 2 at 2.14 and 2 at 2.29 Å) [NpO₆ octahedron, uneven bonds, angles 80 to 100°]", "O1": "2 Np at 2.14 Å (142° apart) and 1 U at 2.40 Å", "O2": "1 Np at 2.01 Å and 2 U at 2.34 and 2.58 Å", "O3": "1 U at 1.91 Å and 1 Np at 2.29 Å"}, "shortest_distances_of_other_pairs_Å": {"U–Np": 3.69}, "lowest_mixture_of_other_formulas": [{"formula": "UO3", "space_group": "I4/mmm", "share_of_atoms": 0.571, "formation_energy_eV_per_atom": -3.15, "structure_is_from": "our own calculations"}, {"formula": "NpO2", "space_group": "Fm-3m", "share_of_atoms": 0.429, "formation_energy_eV_per_atom": -3.662, "structure_is_from": "the Materials Project"}], "energy_above_that_mixture_meV_per_atom": 42}, "structure": {"cell": {"a": 9.289, "b": 6.673, "c": 8.087, "beta": 115.64}, "sites": [["U", "4e", 0, 0.4627, 0.25], ["Np", "4a", 0, 0, 0], ["O", "4e", 0, 0.1036, 0.25], ["O", "8f", 0.0082, 0.2972, 0.9655], ["O", "8f", 0.2281, 0.468, 0.3611]], "relaxed_in": "r²SCAN+U (U = 1 eV on uranium and 1 eV on Np)", "before_relaxation": {"source": "a calculated one from the Alexandria database", "space_group": "C2/c", "cell": {"a": 9.285, "b": 6.736, "c": 7.972, "beta": 115.18}, "sites": [["U", "4e", 0, 0.4644, 0.25], ["Np", "4a", 0, 0, 0], ["O", "4e", 0, 0.1126, 0.25], ["O", "8f", 0.0079, 0.3041, 0.9596], ["O", "8f", 0.2294, 0.4701, 0.3607]]}}, "notes_on_the_results": {"notes": ["Through its 7 O, U shares edges with 2 U and 2 Np, and corners with 4 Np. Through its 6 O, Np shares edges with 2 U, and corners with 4 U and 2 Np (Np–O–Np 142°).", "Occupations of the f shells' natural orbitals, out of 1 for each spin, with U = 1 eV on Np and 1 eV on uranium: U, majority 0.99, 0.42, 0.17 × 2, 0.09, 0.05, 0.02 and minority 0.35, 0.16, 0.15, 0.07, 0.04, 0.02, 0.01; Np, majority 0.99 × 2, 0.39, 0.23, 0.17, 0.10, 0.08 and minority 0.25, 0.17, 0.13, 0.08, 0.07, 0.03, 0.00. These 5f orbitals are found without spin–orbit coupling, which would mix them, so the real states are combinations of them.", "The electrons with a U may settle in several states, and this is the lowest that a search found in this cell."]}, "run_times": {"relaxation_and_ground_state": ["The learned potential PET-OMat, first guess at the structure, which DFT may not use (14 atoms): 13 s on 4 vCPUs (AMD EPYC).", "r²SCAN+U single point, 12 runs: from 32 s (14 atoms, 32 k-points, light settings) to 3.0 min (28 atoms, 16 k-points, spin-polarised, light settings) on 4 vCPUs (Intel Xeon), summing to 17 min.", "r²SCAN+U single point, 9 runs (spin-polarised): from 43 s (28 atoms, 24 k-points, light settings) to 4.5 min (28 atoms, 96 k-points) on 16 vCPUs (Intel Xeon), summing to 13 min.", "r²SCAN+U search for the lowest filling of the orbitals, 2 runs (spin-polarised, light settings): 65 s (28 atoms, 8 k-points) and 6.6 min (14 atoms, 15 k-points) on 4 vCPUs (Intel Xeon).", "r²SCAN+U relaxation (14 atoms, 98 k-points, spin-polarised, 9 steps): 3.2 min on 16 vCPUs (Intel Xeon).", "r²SCAN+U single point with band energies, 3 runs (28 atoms, spin-polarised): from 93 s (18 k-points, bands at 13 k-points) to 5.9 min (96 k-points, bands at 117 k-points) on 16 vCPUs (Intel Xeon), summing to 11 min.", "r²SCAN+U+SOC single point with band energies (28 atoms, 18 k-points, bands at 13 k-points): 11 min on 16 vCPUs (Intel Xeon).", "r²SCAN+U+SOC single point with band energies (28 atoms, 18 k-points, with a search for the band edges over many further k-points): 71 min on 32 vCPUs (Intel Xeon).", "Together these used 50 vCPU-hours."]}}